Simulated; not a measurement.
{"formula": "C15H16N2S", "space_group": "P-1", "property": "refractive index and optical absorption", "method": {"name": "r²SCAN+rVV10 by independent particles, moved to HSE06's gap, without excitons, local fields, phonons or spin–orbit coupling", "program": "dft", "known_error": "In our tests on three crystals of molecules or rare-gas atoms the refractive index was 6 to 9% too high, partly because their relaxed cells are denser than the measured ones."}, "notes": ["Local fields, which are strong in a molecule or a molecular ion, would lower the index most along its bonds, and can halve the birefringence.", "The onsets rest on HSE06's gap, which is too narrow in such crystals, and leave out excitons, which lower a real edge and so take back much of that error, or reverse it. In our two tests, that gap lay 0.3 and 0.4 eV above the measured edge of absorption.", "Coordinates of k are in the reciprocal axes of the conventional cell.", "The remaining notes are on the crystal's structure and ground state.", "In a crystal of molecules, the gap in r²SCAN+rVV10 was typically 35 to 45% narrower than by G₀W₀ in our tests."], "structure": {"cell": {"a": 8.284, "b": 8.803, "c": 9.782, "alpha": 111.75, "beta": 99.16, "gamma": 96.72}, "sites": [["C", "2i", 0.004, 0.4888, 0.2135], ["C", "2i", 0.0167, 0.1261, 0.8473], ["C", "2i", 0.0436, 0.6869, 0.6535], ["C", "2i", 0.0765, 0.113, 0.7191], ["C", "2i", 0.1069, 0.614, 0.7498], ["C", "2i", 0.1268, 0.3438, 0.4045], ["C", "2i", 0.1253, 0.1516, 0.9809], ["C", "2i", 0.1756, 0.5209, 0.2718], ["C", "2i", 0.2363, 0.4484, 0.369], ["C", "2i", 0.2474, 0.1265, 0.7251], ["C", "2i", 0.2906, 0.6505, 0.8144], ["C", "2i", 0.2963, 0.1722, 0.4957], ["C", "2i", 0.2928, 0.632, 0.231], ["C", "2i", 0.2953, 0.1644, 0.9866], ["C", "2i", 0.3565, 0.1522, 0.8597], ["H", "2i", -0.0112, 0.0875, 0.6147], ["H", "2i", 0.0437, 0.4562, 0.8636], ["H", "2i", 0.1165, 0.8886, 0.1598], ["H", "2i", 0.0785, 0.1606, 0.0802], ["H", "2i", 0.1275, 0.7677, 0.6237], ["H", "2i", 0.1197, 0.2872, 0.5903], ["H", "2i", 0.3133, 0.762, 0.3112], ["H", "2i", 0.2433, 0.6279, 0.1192], ["H", "2i", 0.3252, 0.5674, 0.869], ["H", "2i", 0.3295, 0.779, 0.8984], ["H", "2i", 0.3685, 0.4731, 0.4169], ["H", "2i", 0.3616, 0.6392, 0.727], ["H", "2i", 0.3792, 0.184, 0.0912], ["H", "2i", 0.4152, 0.0399, 0.5939], ["H", "2i", 0.4143, 0.5954, 0.2322], ["H", "2i", 0.4887, 0.1611, 0.8624], ["N", "2i", 0.1834, 0.2724, 0.5074], ["N", "2i", 0.3178, 0.1025, 0.5978], ["S", "2i", 0.41, 0.1305, 0.3618]], "relaxed_in": "r²SCAN+rVV10", "starting_structure": "a measured one from the Crystallography Open Database"}, "values": {"refractive_index_at_long_wavelengths": 1.81, "electronic_permittivity": 3.29, "refractive_index_at_589_nm": 1.87, "refractive_index_at_589_nm_by_polarisation": {"at 38° from b": 1.65, "at 24° from a": 1.93, "at 20° from c": 2.0}, "birefringence_at_long_wavelengths": 0.306, "birefringence_at_589_nm": 0.353, "abbe_number": 19, "onset_of_direct_absorption_at_1_per_μm_eV": 4.22, "onset_above_band_gap_eV": 0.16, "onset_of_direct_absorption_at_10_per_μm_eV": 4.35, "direct_absorption_at_589_nm_per_μm": 0, "efficiency_of_an_ideal_solar_cell_0.5_μm_thick_by_direct_absorption_percent": 0.0}, "ground_state": {"method": "r²SCAN+rVV10", "program": "dft", "energy_above_hull_meV_per_atom": 146, "magnetic_order": "none"}, "notes_on_the_results": {"notes": ["Every transition is moved up by 0.81 eV, which makes the least direct gap 4.20 eV, as in HSE06. The band gap in HSE06 is 4.06 eV, and without phonons nothing is absorbed between the two.", "The transition across r²SCAN+rVV10's least direct gap, at a point near k = (0.12, −0.13, 0.47), is weak: its Kane energy 2|p|²/m is 0.09 eV, as a mean over polarisations. The first transition at that point whose mean Kane energy is 1 eV or more lies 0.57 eV higher.", "Some polarisation reaches 1 per μm at 4.20 eV, and at 4.37 eV all of them do, a spread of 0.16 eV. The first polarisation lies at 30° from a and the last at 58° from a, 63° apart.", "Up to 11 eV, the mean ε₂, smoothed by 0.1 eV, has a peak of 4.2 at 6.1 eV.", "The remaining notes are on the crystal's structure and ground state.", "Its volume ends 10% smaller than in the measured structure from which it began. The calculation leaves out thermal and zero-point expansion."]}, "run_times": {"this_property": ["HSE06 single point with band energies (68 atoms, 12 k-points, bands at 9 k-points): 44 s on 32 vCPUs (Intel Xeon).", "r²SCAN+rVV10 single point with independent-particle optics (68 atoms, 36 k-points, 251 bands, k·p interpolation between the k-points): 1.7 min on 16 vCPUs (Intel Xeon).", "r²SCAN+rVV10 single point with independent-particle optics (68 atoms, 36 k-points, 1 k-point for the optics, 94 empty bands): 72 s on 16 vCPUs (Intel Xeon).", "Together these used 70 vCPU-minutes."]}}